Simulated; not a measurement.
{"step": "NiHCl* + H* → NiCl* + H2*", "face": "NiAl(100)", "about": "Part of a network of reactions for the thermal atomic layer deposition of NiAl on itself. The slab was cut from the crystal at rev-vdW-DF2's lattice (a = 2.881 Å), and is 8.6 Å thick, with its lowest 57% of atoms held and Al outermost. In rev-vdW-DF2 its surface energy is 26% above that of the lowest face that was tried, (110), at chemical potentials midway between those of the film's equilibria with its two neighbouring solids. In rev-vdW-DF2's tests of this slab with Cl, CO and an adatom, a finer k-mesh than the energies' moved an energy of adsorption by up to 0.02 eV (1.4%), a wider cell (where the site was the same) by 0.007 eV (0.4%), and more held layers by 0.03 eV (1.9%), where the percentages are of those energies' mean size.", "method": "Plane-wave PAW DFT in our DFT code. rev-vdW-DF2 made the structures and vibrations, from starts that learned potentials proposed, and r²SCAN+rVV10, optB88-vdW and RPBE are single points on those structures. optB88-vdW is close kin to rev-vdW-DF2, so their agreement shows little, and RPBE has no dispersion, so it binds large fragments too weakly. A star marks what is adsorbed. Each fragment is alone in its cell on a clean face, where a film that grows is crowded and rough. Energies are electronic, with no zero-point energy unless they say so. The slab is Al48Ni36, with its lowest 48 atoms held, in a cell of 1.00 nm² by 27.5 Å, with a dipole correction. Its k-mesh is 2×2 shifted for structures and 3×3 shifted for energies, which are extrapolated from a Gaussian smearing of 0.2 eV. Each energy had a search for lower electronic states. rev-vdW-DF2's also tested for a magnet, and the other methods have spin only where it found one. Wavenumbers are with the slab held still, so by the reduced mass the stretch of a bond to one of its atoms is too low, by up to about half where that atom is much the lighter. Reactants and products are each at their lowest found, and apart, from runs that aren't among those timed here. For a metal complex that any cycle doses, a whole silane, H2, O2, O3 and N2O, that is only among the forms in which it lands from the gas. Atoms count as bonded within 1.22 times the sum of their covalent radii plus 0.1 Å, and hollows of different stacking aren't told apart.", "search": "The learned potential PET-MAD began 18 scans and 40 guesses with the bonds half made, and refined the lowest, which it also tried at 24 other places. Another learned potential climbed from 32 copies of the lowest tops. DFT tried 4 of the lowest paths, and a lower one may exist. Moves between sites and conformers are taken to be faster than the step. One calculator jumped between all these structures, which is the likely cause of any warning on its trajectory's energy.", "known_errors": ["Against 15 barriers of small molecules on Ru, Rh, Ir and NiAl, derived from measurements (three are those of functionals that match molecular beams, one of them RPBE), the mean absolute error was 0.41 eV (46% of the mean size) in rev-vdW-DF2, 0.50 (55%) in r²SCAN+rVV10, 0.35 (39%) in optB88-vdW and 0.16 (18%) in RPBE. On average rev-vdW-DF2 put the 7 from the gas 0.56 eV (77%) too low, the 5 splittings on the surface 0.29 eV (31%) too low and the 3 recombinations 0.28 eV (22%) too high. In rev-vdW-DF2, 29 differences between them of over 0.2 eV (0.87 on average) were 58% off, and 86% had the right sign. So rev-vdW-DF2 missed our pass mark (0.2 eV and 25%, with differences under 50% off and 85% right in sign). RPBE met it. Trends between faces are barely tested. No measured case had a halogen, a precursor or a large ligand, or was on Mo or a silicide.", "In all 26 whole reactions that were checked against tabulated enthalpies (of metal halides, carbonyls and RuO₄), all four methods put the way from the gaseous precursor to the film too far uphill, by a mean 1.6 to 1.9 eV a molecule (47% to 57% of the mean size). Their spread doesn't show this error, and how it's shared among the steps is unknown.", "A random 162 steps were searched again on PET-MAD alone, about three times as hard and from another seed. In rev-vdW-DF2 its top was over 0.1 eV lower (about 14% of a typical barrier) in 24, and that much higher in 11. Only 10 of the lower ones were converged saddles that lead to the products, and those were at most 0.5 eV lower.", "As a test of the program alone, VASP made r²SCAN+rVV10 single points on the same structures for 1099 steps of smaller fragments without spin. Its barriers differed from our DFT code's by a mean 0.004 eV (0.6% of their mean size), and by at most 0.03."], "outcome": "In DFT a rough band between a minimum of the reactants and one of the products showed no saddle above both, so the top is the highest minimum on it.", "top_above_the_reactants_eV": {"rev-vdW-DF2": 1.22, "r²SCAN+rVV10": 1.46, "optB88-vdW": 1.24, "RPBE": 0.98, "range": "0.48 eV, 39% of their mean size (0.24 eV without RPBE)"}, "reaction_energy_eV": {"rev-vdW-DF2": 1.19, "r²SCAN+rVV10": 1.43, "optB88-vdW": 1.21, "RPBE": 0.99, "range": "0.44 eV, 37% of their mean size (0.24 eV without RPBE)", "signs": "agree"}, "rates": {"about": "By transition-state theory, at kT/h over the highest in free energy of the top and the two sides, with no tunnelling, diffusion or count of equivalent paths. Where two fragments meet, a constant is per site, and is to be multiplied by both coverages. The adsorbate's atoms vibrate harmonically on a rigid slab, with imaginary modes and those under 50 cm⁻¹ raised to that, which understates the entropy of what is loosely bound.", "°C": [200, 300, 400], "forward": {"rev-vdW-DF2_zero_point_change_to_the_top_eV": -0.05, "rev-vdW-DF2_prefactor_over_the_top_at_300_°C_per_s": "6.8e+15", "log10_rate_constant_per_s": {"rev-vdW-DF2": [3.1, 5.6, 7.3], "r²SCAN+rVV10": [0.5, 3.5, 5.5], "optB88-vdW": [2.9, 5.4, 7.2], "RPBE": [5.7, 7.7, 9.1], "range": [5.2, 4.2, 3.6], "range_without_RPBE": [2.6, 2.1, 1.8]}}, "backward": {"rev-vdW-DF2_zero_point_change_to_the_top_eV": 0.01, "rev-vdW-DF2_prefactor_over_the_top_at_300_°C_per_s": "3.5e+12", "log10_rate_constant_per_s": {"rev-vdW-DF2": [12.0, 12.2, 12.3], "r²SCAN+rVV10": [12.0, 12.2, 12.3], "optB88-vdW": [12.0, 12.2, 12.3], "RPBE": [12.5, 12.6, 12.6], "range": [0.5, 0.4, 0.3], "range_without_RPBE": [0.0, 0.0, 0.0]}}}, "in_rev-vdW-DF2": {"apart": {"NiHCl*": "Ni to 4 Al and 1 Ni; Cl to 1 Al; H to 1 Al", "H*": "H to 1 Al", "NiCl*": "Ni to 4 Al and 1 Ni; Cl to 1 Al", "H2*": "no bond to the slab"}, "along_the_path": {"before": {"eV_against_the_top_on_the_structures_mesh": -1.08, "parting_Ni1–H3_Å": 1.66, "forming_H3–H4_Å": 2.43, "bonded": "Ni to 4 Al and 1 Ni; Cl to 1 Al; H to 1 Al (×2)"}, "top": {"eV_against_the_top_on_the_structures_mesh": 0.0, "parting_Ni1–H3_Å": 7.31, "forming_H3–H4_Å": 0.75, "bonded": "Ni to 4 Al and 1 Ni; Cl to 1 Al"}, "after": {"eV_against_the_top_on_the_structures_mesh": 0.0, "parting_Ni1–H3_Å": 7.31, "forming_H3–H4_Å": 0.75, "bonded": "Ni to 4 Al and 1 Ni; Cl to 1 Al"}}, "at_the_top": {"bonds_to_the_slab_Å": {"Ni1–Al(s)": [2.35, 2.39, 2.39, 2.41], "Ni1–Ni(s)": [2.75], "Cl2–Al(s)": [2.32]}, "own_bonds_Å": {"Ni1–Cl2": 2.26, "H3–H4": 0.75}, "bader_charge_e": -2.08, "bader_charges_e": {"Ni1": -1.35, "Cl2": -0.73, "H3": 0.0, "H4": -0.0}, "work_function_eV": {"clean": 4.22, "with_it": 4.54}, "d_band_centre_of_the_bonded_atoms_when_clean_eV": -1.98, "largest_move_of_a_slab_atom_Å": 0.1, "wavenumbers_cm-1": "69i 67 95 117 123 145 158 160 170 179 292 4290", "structure_Å": "Ni1 0.00 0.00 1.31; Cl2 0.43 -1.93 2.40; H3 -3.21 -4.08 6.45; H4 -3.70 -3.59 6.17; Ni(s) 0.01 -0.05 -1.44; Al(s) 0.41 -2.03 0.09; Al(s) -0.39 1.96 0.08; Al(s) 1.98 0.45 0.05; Al(s) -2.00 -0.35 0.05"}}, "notes": ["Another path has a saddle in rev-vdW-DF2, at +0.26 eV from this top."], "run_times": ["a search for a fragment's poses with the learned potential PET-MAD (87 atoms): 191 s on 16 vCPUs (Intel Xeon).", "a search for a step's saddles with the learned potential PET-MAD (88 atoms): 1,582 s on 16 vCPUs (AMD EPYC).", "rev-vdW-DF2 search for a saddle and its ends in our DFT code, with the learned potential PET-MAD choosing the steps, 2 runs (88 atoms): 647 to 3,083 s each on 16 vCPUs (AMD EPYC, Intel Xeon).", "rev-vdW-DF2 relaxation of a slab in our DFT code (84 atoms): 53 s on 16 vCPUs (Intel Xeon).", "rev-vdW-DF2 single point on a slab in our DFT code, with a search for lower electronic states, 3 runs (84 to 88 atoms): 37 to 628 s each on 16 vCPUs (AMD EPYC, Intel Xeon).", "r²SCAN+rVV10 single point on a slab in our DFT code, with a search for lower electronic states, 2 runs (84 to 88 atoms): 130 to 333 s each on 16 vCPUs (AMD EPYC, Intel Xeon).", "optB88-vdW single point on a slab in our DFT code, with a search for lower electronic states, 2 runs (84 to 88 atoms): 73 to 74 s each on 16 vCPUs (Intel Xeon).", "RPBE single point on a slab in our DFT code, with a search for lower electronic states, 2 runs (84 to 88 atoms): 38 to 44 s each on 16 vCPUs (AMD EPYC, Intel Xeon).", "searches for saddles and their ends with a learned potential, and not DFT (88 atoms): 21 s on one shared H100.", "rev-vdW-DF2 force constants of an adsorbate by finite differences in our DFT code (88 atoms): 333 s on 16 vCPUs (AMD EPYC)."]}